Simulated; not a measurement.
{"step": "MoHCp(CO)3* + O* → MoH(CO)3* + cyclo[CH(O)CHCHCHCH]*", "abbreviations": {"Cp": "cyclopentadienyl, C5H5"}, "face": "Mo(110)", "about": "Part of a network of reactions for the thermal atomic layer deposition of Mo on itself. The slab was cut from the crystal at rev-vdW-DF2's lattice (a = 3.149 Å), and is 6.7 Å thick, with its lowest 50% of atoms held. In rev-vdW-DF2's tests of this slab with Cl, CO and an adatom, a finer k-mesh than the energies' moved an energy of adsorption by up to 0.03 eV (1.5%), a wider cell (where the site was the same) by 0.02 eV (0.8%), and more held layers by 0.02 eV (0.9%), where the percentages are of those energies' mean size. ", "method": "Plane-wave PAW DFT in our DFT code. rev-vdW-DF2 made the structures and vibrations, from starts that learned potentials proposed, and r²SCAN+rVV10, optB88-vdW and RPBE are single points on those structures. optB88-vdW is close kin to rev-vdW-DF2, so their agreement shows little, and RPBE has no dispersion, so it binds large fragments too weakly. A star marks what is adsorbed. Each fragment is alone in its cell on a clean face, where a film that grows is crowded and rough. Energies are electronic, with no zero-point energy unless they say so. The slab is Mo100, with its lowest 50 atoms held, in a cell of 1.75 nm² by 25 Å, with a dipole correction. Its k-mesh is 2×2 shifted for structures and 3×3 for energies, which are extrapolated from a Gaussian smearing of 0.2 eV. Each energy had a search for lower electronic states. rev-vdW-DF2's also tested for a magnet, and the other methods have spin only where it found one. Wavenumbers are with the slab held still, so by the reduced mass the stretch of a bond to one of its atoms is too low, by up to about half where that atom is much the lighter. Reactants and products are each at their lowest found, and apart, from runs that aren't among those timed here. For a metal complex that any cycle doses, a whole silane, H2, O2, O3 and N2O, that is only among the forms in which it lands from the gas. Atoms count as bonded within 1.22 times the sum of their covalent radii plus 0.1 Å, and hollows of different stacking aren't told apart.", "search": "The learned potential PET-MAD began 64 scans, and refined the lowest. Another learned potential climbed from 32 copies of the lowest tops. DFT tried 2 of the lowest paths, and a lower one may exist. Moves between sites and conformers are taken to be faster than the step. One calculator jumped between all these structures, which is the likely cause of any warning on its trajectory's energy.", "known_errors": ["Against 15 barriers of small molecules on Ru, Rh, Ir and NiAl, derived from measurements (three are those of functionals that match molecular beams, one of them RPBE), the mean absolute error was 0.41 eV (46% of the mean size) in rev-vdW-DF2, 0.50 (55%) in r²SCAN+rVV10, 0.35 (39%) in optB88-vdW and 0.16 (18%) in RPBE. On average rev-vdW-DF2 put the 7 from the gas 0.56 eV (77%) too low, the 5 splittings on the surface 0.29 eV (31%) too low and the 3 recombinations 0.28 eV (22%) too high. In rev-vdW-DF2, 29 differences between them of over 0.2 eV (0.87 on average) were 58% off, and 86% had the right sign. So rev-vdW-DF2 missed our pass mark (0.2 eV and 25%, with differences under 50% off and 85% right in sign). RPBE met it. Trends between faces are barely tested. No measured case had a halogen, a precursor or a large ligand, or was on Mo or a silicide.", "In all 26 whole reactions that were checked against tabulated enthalpies (of metal halides, carbonyls and RuO₄), all four methods put the way from the gaseous precursor to the film too far uphill, by a mean 1.6 to 1.9 eV a molecule (47% to 57% of the mean size). Their spread doesn't show this error, and how it's shared among the steps is unknown.", "A random 162 steps were searched again on PET-MAD alone, about three times as hard and from another seed. In rev-vdW-DF2 its top was over 0.1 eV lower (about 14% of a typical barrier) in 24, and that much higher in 11. Only 10 of the lower ones were converged saddles that lead to the products, and those were at most 0.5 eV lower.", "As a test of the program alone, VASP made r²SCAN+rVV10 single points on the same structures for 1099 steps of smaller fragments without spin. Its barriers differed from our DFT code's by a mean 0.004 eV (0.6% of their mean size), and by at most 0.03."], "outcome": "On the lowest proposed path DFT couldn't converge this step's saddle, so the barrier is only an estimate, which may be too high or too low. The top is no stationary point: DFT relaxed it with its reacting coordinates held where PET-MAD's path was highest, and with springs on any other bond within the adsorbate that was about to part. ", "reaction_energy_eV": {"rev-vdW-DF2": 1.44, "r²SCAN+rVV10": 1.37, "optB88-vdW": 1.57, "RPBE": 1.74, "range": "0.37 eV, 24% of their mean size (0.20 eV without RPBE)", "signs": "agree"}, "in_rev-vdW-DF2": {"apart": {"MoHCp(CO)3*": "Mo to 3 Mo; C to 3 Mo (×2); O to 2 Mo (×2); C to 2 Mo; O to 1 Mo; H to 1 Mo", "O*": "O to 3 Mo", "MoH(CO)3*": "Mo to 4 Mo; C to 3 Mo (×3); O to 1 Mo; O to 2 Mo; H to 2 Mo", "cyclo[CH(O)CHCHCHCH]*": "O to 2 Mo; C to 1 Mo (×2); C to 3 Mo; C to 2 Mo"}, "at_the_top": {"bonds_to_the_slab_Å": {"Mo1–Mo(s)": [2.47, 2.55, 2.72, 3.06], "C4–Mo(s)": [2.3], "C6–Mo(s)": [2.32, 2.44], "C12–Mo(s)": [2.13, 2.21, 2.24], "O13–Mo(s)": [2.13, 2.36], "C14–Mo(s)": [2.13, 2.2, 2.3], "O15–Mo(s)": [2.13, 2.48], "C16–Mo(s)": [2.17, 2.23, 2.27], "O17–Mo(s)": [2.16, 2.32], "H18–Mo(s)": [1.86, 2.04], "O19–Mo(s)": [2.08, 2.09, 2.15]}, "own_bonds_Å": {"C2–C4": 1.43, "C4–C6": 1.5, "C6–C8": 1.5, "C2–C10": 1.38, "C8–C10": 1.44, "Mo1–C12": 2.23, "C12–O13": 1.37, "Mo1–C14": 2.3, "C14–O15": 1.36, "Mo1–C16": 2.1, "C16–O17": 1.35, "Mo1–H18": 2.0}, "bader_charge_e": -4.75, "bader_charges_e": {"Mo1": 0.87, "C2": -0.02, "C4": -0.25, "C6": -0.34, "C8": 0.14, "C10": -0.03, "C12": -0.27, "O13": -1.05, "C14": -0.26, "O15": -1.05, "C16": -0.23, "O17": -1.06, "O19": -1.0}, "work_function_eV": {"clean": 4.84, "with_it": 4.51}, "d_band_centre_of_the_bonded_atoms_when_clean_eV": -0.2, "largest_move_of_a_slab_atom_Å": 0.36, "wavenumbers_cm-1": "405i 79 103 118 139 140 158 189 196 206 213 217 258 275 305 308 331 346 354 377 390 401 421 432 441 463 498 513 592 640 723 736 772 793 864 899 923 960 988 1001 1017 1032 1033 1078 1097 1108 1144 1215 1272 1305 1365 1443 2690 2928 3053 3095 3119"}}, "notes": ["Whatever has over nine atoms other than H is in a wider cell than the rest. Each energy is taken against its own cell's clean slab."], "run_times": ["a search for a fragment's poses with the learned potential PET-MAD (118 atoms): 1,747 s on 16 vCPUs (AMD EPYC).", "a search for a step's saddles with the learned potential PET-MAD (119 atoms): 3,917 s on 16 vCPUs (AMD EPYC).", "rev-vdW-DF2 search for a saddle and its ends in our DFT code, with the learned potential PET-MAD choosing the steps (119 atoms): 3,142 s on 16 vCPUs (AMD EPYC).", "rev-vdW-DF2 relaxation of a slab in our DFT code (100 atoms): 112 s on 16 vCPUs (AMD EPYC).", "rev-vdW-DF2 single point on a slab in our DFT code, with a search for lower electronic states, 3 runs (100 to 119 atoms): 64 to 663 s each on 16 vCPUs (AMD EPYC).", "r²SCAN+rVV10 single point on a slab in our DFT code, with a search for lower electronic states, 2 runs (100 to 119 atoms): 253 to 500 s each on 16 vCPUs (AMD EPYC, Intel Xeon).", "optB88-vdW single point on a slab in our DFT code, with a search for lower electronic states, 2 runs (100 to 119 atoms): 78 to 388 s each on 16 vCPUs (AMD EPYC, Intel Xeon).", "RPBE single point on a slab in our DFT code, with a search for lower electronic states, 2 runs (100 to 119 atoms): 63 to 457 s each on 16 vCPUs (AMD EPYC, Intel Xeon).", "searches for saddles and their ends with a learned potential, and not DFT (119 atoms): 22 s on one shared H100.", "rev-vdW-DF2 force constants of an adsorbate by finite differences in our DFT code, 4 runs (119 atoms): 801 to 1,583 s each on 16 vCPUs (AMD EPYC, Intel Xeon)."]}